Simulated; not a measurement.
{"formula": "LiAcOBr2", "space_group": "P4/nmm", "property": "spin–orbit splittings at the band edges", "method": {"name": "r²SCAN with spin–orbit coupling", "program": "dft", "known_error": "In our tests on 11 semiconductors with no atom heavier than tellurium, r²SCAN's split-off energies were typically 5% under the measured ones (in Carrier and Wei, arXiv:cond-mat/0403409), while its gaps are usually too narrow, and its spin splittings have had only one test against measurement (Sakano et al., arXiv:1205.3005)."}, "notes": ["The bands, and so the gap, were made self-consistent with spin–orbit coupling, with no atom moved.", "The crystal has an inversion, which with time reversal keeps every level twofold, so no band's spins are split.", "The remaining notes are on the crystal's structure and ground state.", "The gap in r²SCAN is typically 20 to 30% too narrow, by our tests.", "With spin–orbit coupling a gap in r²SCAN is usually too narrow, so it needn't be nearer the real one than the gap without."], "caution": "Some of these results are doubtful; see the notes after them.", "values": {"r²SCAN_gap_without_the_coupling_eV": 4.65, "r²SCAN_gap_with_the_coupling_eV": 4.49, "valence_top_at": "Γ", "conduction_bottom_at": "Γ", "valence_spin_splitting_meV": 0, "valence_spin_splitting_coefficient_α_eV_Å": 0, "conduction_spin_splitting_meV": 0, "conduction_spin_splitting_coefficient_α_eV_Å": 0}, "structure": {"origin_choice": 2, "cell": {"a": 4.229, "c": 13.166}, "sites": [["Li", "2c", 0.25, 0.25, 0.4123], ["Ac", "2c", 0.25, 0.25, 0.9025], ["O", "2a", 0.75, 0.25, 0], ["Br", "2c", 0.25, 0.25, 0.2129], ["Br", "2c", 0.25, 0.25, 0.6046]], "relaxed_in": "r²SCAN", "starting_structure": "a calculated one from the Alexandria database"}, "ground_state": {"method": "r²SCAN", "program": "dft", "energy_above_hull_meV_per_atom": 33, "magnetic_order": "none"}, "notes_on_the_results": {"notes": ["Without the coupling, the valence edge at Γ has three levels within 313 meV. With it, the second pair of levels there lies 170 meV lower than the first, and the third 537 meV lower. The closest fit to one threefold level has a split-off energy of 354 meV. That doesn't count as a value, since levels so far apart may be unrelated, and fit by chance.", "Without the coupling, the conduction edge isn't a threefold level that lies clear of the other bands, so it gets no split-off energy."]}, "run_times": {"this_property": ["r²SCAN+SOC single point with band energies (10 atoms, 36 k-points, with a search for the band edges over many further k-points): 80 s on 16 vCPUs (Intel Xeon)."]}}